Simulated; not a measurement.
{"formula": "Na2Cd3Si3O10", "space_group": "C2/c", "property": "effective masses", "method": {"name": "r²SCAN without spin–orbit coupling or phonons, as the bare bands' conductivity masses, averaged over each edge's carriers at 300 K", "program": "The DFT code and BoltzTraP2 26.3.1", "known_error": "We have no test on bands as narrow as its holes', whose masses depend strongly on the functional, and whose real carriers often hop as small polarons, while in our tests the electrons' masses of 12 semiconductors were 8% off HSE06's."}, "notes": ["A carrier's mass is the harmonic mean over directions.", "The distance to the next band is the least at one k-point, among the states within 0.1 eV of the edge.", "Coordinates of k are in the reciprocal axes of the conventional cell.", "The remaining notes are on the crystal's structure and ground state.", "The gap in r²SCAN is typically 20 to 30% too narrow, by our tests."], "structure": {"cell": {"a": 16.522, "b": 5.11, "c": 10.98, "beta": 93.81}, "sites": [["Na", "8f", 0.0465, 0.2385, 0.9676], ["Cd", "4c", 0.25, 0.25, 0], ["Cd", "8f", 0.1577, 0.2148, 0.7063], ["Si", "4e", 0, 0.185, 0.25], ["Si", "8f", 0.1506, 0.3091, 0.3991], ["O", "8f", 0.0461, 0.0165, 0.1518], ["O", "8f", 0.0625, 0.3923, 0.3263], ["O", "8f", 0.1475, 0.4415, 0.5332], ["O", "8f", 0.1569, 0.0061, 0.8966], ["O", "8f", 0.2206, 0.4656, 0.3293]], "relaxed_in": "r²SCAN", "starting_structure": "a measured one from the Crystallography Open Database"}, "values": {"electron_mass_mₑ": 0.43, "electron_masses_by_direction_mₑ": {"at 23° from [101]": 0.41, "along b": 0.42, "along [10−1]": 0.45}, "electron_density_of_states_mass_mₑ": 0.42, "effective_density_of_conduction_states_at_300_K_per_cm3": 6.8e+18, "conduction_bottom_at": "Γ", "distance_to_the_next_conduction_band_eV": 1.41, "hole_mass_mₑ": 4.0, "hole_masses_by_direction_mₑ": {"at 10° from c": 2.3, "along b": 5.1, "at 10° from the normal to the bc plane": 7.8}, "hole_density_of_states_mass_mₑ": 5.9, "effective_density_of_valence_states_at_300_K_per_cm3": 3.6e+20, "valence_top_at": "zone-boundary point k = (1, 0, 0)", "distance_to_the_next_valence_band_eV": 0.0}, "ground_state": {"method": "r²SCAN", "program": "dft", "energy_above_hull_meV_per_atom": 0, "magnetic_order": "none"}, "notes_on_the_results": {"notes": ["The valence band comes within 0.02 eV of its top at Γ too."]}, "run_times": {"this_property": ["r²SCAN single point with band energies, 6 runs (36 atoms, 24 k-points): from 14 s (bands at 36 k-points) to 91 s (bands at 320 k-points) on 16 vCPUs (AMD EPYC), summing to 4.8 min.", "BoltzTraP2, band interpolation and Boltzmann transport (36 atoms, 7 bands, 579 irreducible k-points): 17 s on 4 vCPUs (AMD EPYC).", "Together these used 77 vCPU-minutes."]}}